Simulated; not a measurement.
{"formula": "Sc5ZrIn6", "space_group": "Immm", "property": "orbital make-up of the electronic states", "method": {"name": "r²SCAN, with Löwdin's projections of the states", "program": "our DFT code", "known_error": "In our tests on 61 crystals, our DFT code and VASP agreed within 0.05 eV on a centre and 1 point on a share nine times in ten, but another choice of orbitals often changes a share by 10 to 60% of itself, and typically moves a centre by 0.1 eV, or by 0.3 for an early metal's d and 0.7 for a metal's p."}, "notes": ["Our DFT code projects the states on free atoms' orbitals, made orthogonal by Löwdin's method, and our own script averages over energy, so counts and shares are approximate.", "A shell's centre is the mean energy of the middle 80% of its filled states, over all its element's atoms, and its marks are the means around their 10% and 90% points. Its count includes its share of the bonds, so a formally empty shell has one too.", "Energies are from the Fermi level, and states are counted down to −17 eV. A shell may have gaps between its marks, so its centre is a mean and needn't be a level. Weight in a distant band can pull a mark far out, and the centre too.", "Densities of states are of both spins, and are converged to about 5%, except beside narrow peaks and in dips. Those at the Fermi level are averaged over about 0.1 eV, so beside a steep edge they take in its tail.", "The rest of the states lies in shells that aren't named, such as most elements' outer s, or in no orbital, as between the atoms. Most metals' empty p shells aren't projected on, so their neighbours' counts and shares take in part of that weight.", "The d shell of Sc is wide enough to take in part of the neighbours' states, so its weight in the filled states and at the Fermi level can be too high.", "These states are calculated without spin–orbit coupling, which would split In 5p.", "The remaining notes are on the crystal's structure and ground state.", "r²SCAN can give a metal moments that are too large, or that the real one lacks, and can choose the wrong order."], "caution": "The crystal's structure or ground state is in some doubt; see the notes after the results.", "structure": {"cell": {"a": 4.497, "b": 8.79, "c": 13.487}, "sites": [["Sc", "2a", 0, 0, 0], ["Sc", "4i", 0, 0, 0.3346], ["Sc", "4j", 0.5, 0, 0.1677], ["Zr", "2d", 0.5, 0, 0.5], ["In", "4h", 0, 0.2521, 0.5], ["In", "8l", 0, 0.249, 0.1668]], "relaxed_in": "r²SCAN", "starting_structure": "a calculated one from the Alexandria database"}, "values": {"filled_shells": {"Sc 3d": {"electrons_per_atom": 1.9, "centre_eV": -1.47, "lower_mark_eV": -4.6, "upper_mark_eV": -0.2}, "Zr 4d": {"electrons_per_atom": 3.1, "centre_eV": -1.76, "lower_mark_eV": -4.7, "upper_mark_eV": -0.5}, "In 5s": {"electrons_per_atom": 1.1, "centre_eV": -6.0, "lower_mark_eV": -8.2, "upper_mark_eV": -2.9}, "In 5p": {"electrons_per_atom": 2.4, "centre_eV": -2.63, "lower_mark_eV": -6.4, "upper_mark_eV": -0.8}}, "states_at_the_fermi_level_per_eV_per_atom": 0.54, "mean_states_per_eV_per_atom_in_ranges_from_the_fermi_level": {"−1.5 to 0 eV": 0.64, "−0.3 to 0 eV": 0.52, "0 to 0.3 eV": 0.51, "0 to 1.5 eV": 0.7}, "shares_at_the_fermi_level_percent": {"Sc 3d": 62, "In 5p": 18, "Zr 4d": 12, "In 5s": 3, "the rest": 6}, "states_at_the_fermi_level_per_eV_per_atom_of_its_element": {"Sc 3d": 0.8, "Zr 4d": 0.76, "In 5s": 0.029, "In 5p": 0.19}}, "ground_state": {"method": "r²SCAN", "program": "our DFT code", "energy_above_hull_meV_per_atom": 6, "magnetic_order": "antiferromagnetic", "kind_of_order_is_decided_in_this_method": false}, "notes_on_the_results": {"notes": ["Within 1.5 eV of the Fermi level the density of states, per eV and atom and averaged over about 0.1 eV, is highest (1.04) at +1.10 eV. Within 1.5 eV of the Fermi level it is lowest (0.49) at +0.30 eV.", "The remaining notes are on the crystal's structure and ground state.", "The magnetic order is undecided, since the lowest states are too close to rank with confidence."]}, "run_times": {"this_property": ["Our DFT code, r²SCAN single point with density of states (24 atoms, 96 k-points, 600-point k-mesh for the density of states, spin-polarised): 2.4 min on 16 vCPUs (AMD EPYC)."]}}